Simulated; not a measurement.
{"formula": "Nd2Zr2O7", "space_group": "Fd-3m", "property": "relaxed structure and ground state", "method": {"name": "MS2", "program": "VASP 6.6.1", "in_general": "The crystal is relaxed with density functional theory in VASP, a plane-wave PAW code, using MS2, a meta-GGA functional, with spin. DFT starts from a learned potential's guess (PET-MAD or PET-OMat) where that lies near the starting structure, and from the starting structure too where the guess goes far. A few collinear magnetic orders are tried wherever a moment survives, and the relaxation keeps the starting symmetry unless such an order lowers it. All this is at 0 K, for perfectly ordered crystals, without zero-point energy, spin–orbit coupling, a Hubbard U or long-range dispersion forces. VASP gives the energies, forces and stresses, and our own optimiser moves the atoms and the cell, with the stress corrected for the finite cutoff. In our tests, runs on one structure settled in states up to 0.17 eV per atom apart, and volumes were up to 8% too small.", "caveats": ["Holding 4f in the core can leave false steps in formation energy against La and Lu, which keep it in the valence. We haven't measured them in MS2. A frozen 4f shell overstates the lanthanides' contraction. In our r²SCAN tests against measured cells, insulators' volumes were typically 2% too large with Pr or Nd and 1 to 2% too small with Dy to Tm, against 0.5% too large with Y, La or Lu.", "Our PAW files hold the 4f electrons of Nd in the core, as those of a trivalent ion, so its 4f moments and levels are left out unless a method treats that shell by name."]}, "notes": ["Nd is calculated as trivalent, with its 4f electrons held in the core, so their moment and levels are left out.", "Holding 4f in the core can leave false steps in formation energy against La and Lu, which keep it in the valence. We haven't measured them in MS2. A frozen 4f shell overstates the lanthanides' contraction. In our r²SCAN tests against measured cells, insulators' volumes were typically 2% too large with Pr or Nd and 1 to 2% too small with Dy to Tm, against 0.5% too large with Y, La or Lu."], "values": {"volume_Å3_per_atom": 13.8, "density_g_per_cm3": 6.38, "formation_energy_eV_per_atom": -3.54, "band_gap_eV": 3.75, "least_direct_gap_eV": 3.78, "magnetic_order_without_4f_moments": "none"}, "structure": {"origin_choice": 2, "cell": {"a": 10.669}, "sites": [["Nd", "16c", 0, 0, 0], ["Zr", "16d", 0.5, 0.5, 0.5], ["O", "8a", 0.125, 0.125, 0.125], ["O", "48f", 0.4146, 0.125, 0.125]], "relaxed_in": "MS2", "starting_structure": "a measured one from the Crystallography Open Database", "before_relaxation": {"space_group": "Fd-3m", "origin_choice": 2, "cell": {"a": 10.684}, "sites": [["Nd", "16c", 0, 0, 0], ["Zr", "16d", 0.5, 0.5, 0.5], ["O", "8a", 0.125, 0.125, 0.125], ["O", "48f", 0.4154, 0.125, 0.125]]}}, "measured": ["Measured at an unlisted temperature: a = 10.684 Å (Physica Status Solidi, Sectio B: Basic Research 101, 765, 1980; COD 1530978). The relaxed volume is 0.4% smaller. In the measured cell, the relaxed fractional coordinates put every atom within 0.01 Å of its measured place."], "notes_on_the_results": {"notes": ["Relaxed Nd₂Zr₂O₇: space group Fd-3m, 22 atoms in the primitive cell, 13.80 Å³ per atom, 6.38 g/cm³", "Neighbours: Nd has 8 O (2 at 2.31 and 6 at 2.58 Å). Zr has 6 O at 2.09 Å [ZrO₆ octahedron, angles 81 to 99°]. O1 has 4 Nd at 2.31 Å. O2 has 2 Zr at 2.09 Å (128° apart) and 2 Nd at 2.58 Å. The shortest Nd–Nd distance is 3.77 Å, Nd–Zr 3.77 Å and Zr–Zr 3.77 Å.", "Formation energy: −3.540 eV per atom, from double hcp Nd (space group P6_3/mmc), hcp Zr (space group P6_3/mmc) and O₂ molecules.", "Magnetism: no moments survive from a start with parallel spins. Nd's 4f moment is left out, since its 4f electrons are held in the core.", "Band gap (MS2): 3.75 eV, indirect, from X to Γ. The least direct gap is 3.78 eV, at Γ."]}, "run_times": {"this_calculation": ["The learned potential PET-OMat, first guess at the structure, which DFT may not use (22 atoms): 9 s on 4 vCPUs (AMD EPYC).", "VASP, MS2 single point, 2 runs (22 atoms): 4.3 min (4×4×4 k-mesh) and 9.7 min (16 k-points, spin-polarised, light settings) on 4 vCPUs (Intel Xeon).", "The learned potential PET-OMat, finite-difference Hessian to precondition DFT's relaxation (22 atoms): 9 s on 4 vCPUs (Intel Xeon).", "VASP, MS2 relaxation (22 atoms, 16 k-points, 3 steps): 9.3 min on 4 vCPUs (AMD EPYC).", "VASP, MS2 single point with band energies (22 atoms, 3×3×3 k-mesh, bands at 25 k-points): 10 min on 4 vCPUs (Intel Xeon).", "Together these used 2.3 vCPU-hours."]}}